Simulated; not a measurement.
{"formula": "MgMn2O4", "space_group": "I4_1/amd", "property": "surface energy and band edges", "of": {"face": "(1 1 0)", "terminations": ["2 O, with 2 Mn at 0.10 Å beneath it as cut", "Mg, with 2 O at 0.91 Å beneath it as cut"]}, "method": {"name": "r²SCAN+U (U = 1.7 eV on Mn) on a slab", "program": "dft"}, "notes": ["The cut breaks 10.5 Mn–O (1.92 Å) and 5.3 Mg–O (1.98 Å) bonds per nm², for the two new faces together.", "The slab's two sides differ, so its energy and stress are their means, and any pair of numbers is in the order of the terminations.", "With a U, the d or f electrons at a face may have several states, and no other was sought.", "The slab is bare and stoichiometric. A learned potential (PET-OMat) chose its cut.", "The remaining notes are on the crystal's structure and ground state.", "In our tests on oxides, the gap in r²SCAN with a U missed measured ones by 0.5 eV on average, and was about as often too wide as too narrow.", "r²SCAN+U can choose the wrong magnetic order, or give one to a crystal that really has none."], "caution": "Some of these results are doubtful; see the notes after them.", "values": {"mean_surface_energy_J_per_m2": null, "ionisation_energy_eV": null, "electron_affinity_eV": null}, "structure": {"origin_choice": 2, "cell": {"a": 5.727, "c": 9.332}, "sites": [["Mg", "4a", 0, 0.75, 0.125], ["Mn", "8d", 0, 0, 0.5], ["O", "16h", 0, 0.0243, 0.2538]], "relaxed_in": "r²SCAN+U (U = 1.7 eV on Mn)", "starting_structure": "a measured one from the Crystallography Open Database", "slab": {"atoms": 70, "thickness_A": 20.2, "surface_cell": {"a": 6.19, "b": 6.19, "gamma": 97.9}}}, "ground_state": {"method": "r²SCAN+U", "program": "dft", "energy_above_hull_meV_per_atom": 0, "magnetic_order": "antiferromagnetic"}, "notes_on_the_results": {"notes": ["As cut, the slab has an electric field inside, from a polar cut or from charge that passes between its sides, and it wasn't relaxed. Another termination of this face needn't have one. Such a field tilts a slab's levels, and makes its energy depend on its thickness. So its figures are unreliable, and none is given as a value.", "The remaining notes are on the crystal's structure and ground state.", "In its magnetic order, a distortion strains the crystal by up to 0.3%, which is averaged out in the structure that is given."], "on_the_method": {"known_error": "None applies, since it gives no value."}}, "run_times": {"this_property": ["The learned potential PET-OMat, first guess at the structure, which DFT may not use (14 atoms): 7 s on 4 vCPUs (Intel Xeon).", "The learned potential PET-OMat, screening and relaxations of candidate slabs, 3 runs (at most 96 atoms): from 77 s (1 face) to 5.8 min (13 faces) on 16 vCPUs, summing to 11 min.", "r²SCAN+U relaxation in a fixed cell, 14 runs (spin-polarised): from 17 s (14 atoms, 72 k-points, 5 steps) to 10 min (84 atoms, 28 k-points, cell with vacuum, 6 steps) on 16 vCPUs (AMD EPYC), summing to 48 min.", "r²SCAN+U single point, 23 runs (spin-polarised): from 15 s (28 atoms, 54 k-points) to 13 min (70 atoms, 81 k-points, cell with vacuum) on 16 vCPUs (AMD EPYC), summing to 72 min.", "r²SCAN+U single point, 2 runs (14 atoms, spin-polarised): 20 s (72 k-points) and 24 s (96 k-points) on 4 vCPUs (AMD EPYC).", "r²SCAN+U single point, 3 runs (spin-polarised, cell with vacuum): from 6.6 min (84 atoms, 60 k-points) to 66 min (140 atoms, 45 k-points) on 32 vCPUs (AMD EPYC), summing to 79 min.", "r²SCAN+U single point with band energies, 3 runs (spin-polarised, cell with vacuum): from 10 min (140 atoms, 9 k-points, bands at 20 k-points) to 13 min (84 atoms, 60 k-points, bands at 22 k-points) on 16 vCPUs (AMD EPYC), summing to 35 min.", "r²SCAN+U single point with band energies (14 atoms, 4×4×4 k-mesh, bands at 1 k-point, spin-polarised): 13 s on 4 vCPUs (AMD EPYC).", "HSE06 single point with band energies (14 atoms, 4×4×4 k-mesh, bands at 4 k-points, spin-polarised): 1.9 min on 16 vCPUs (Intel Xeon).", "HSE06 single point, 2 runs (84 atoms, spin-polarised, cell with vacuum): 69 min (4 k-points) and 1.7 h (6 k-points) on 32 vCPUs (AMD EPYC).", "HSE06 single point, unfinished (56 atoms, 8 k-points, spin-polarised, cell with vacuum): 10 h on 16 vCPUs (AMD EPYC).", "Together these used 338 vCPU-hours.", "These runs were for 6 cuts of its faces together."]}}